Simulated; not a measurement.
{"formula": "TaNiIrGa", "space_group": "I-4m2", "property": "Mössbauer parameters", "of": {"nucleus": "193Ir"}, "method": {"name": "r²SCAN", "program": "dft", "known_error": "These runs use the DFT code's usual PAW data, as the ground state did."}, "notes": ["The hyperfine field rests on the calculated magnetic order, leaves out its orbital and dipolar parts, which can be as large, and isn't given as a value. It has hardly been tested at this nucleus, and may be several times off.", "Spin–orbit coupling is left out, which can move the gradients at and beside Ta and Ir. In our tests it moved some heavy elements' by next to nothing, and Bi's in Bi₂Se₃ by over half.", "The gradients are those of the magnetic state, whose order, uneven filling of the orbitals or slight distortion can give a site a gradient or an asymmetry that the structure's symmetry forbids.", "The remaining notes are on the crystal's structure and ground state.", "r²SCAN can give a metal moments that are too large, or that the real one lacks, and can choose the wrong order."], "values": {"sites": {"Ir": {"isomer_shift_mm_per_s": 0.88, "quadrupole_splitting_mm_per_s": -0.71, "Vzz_1e21_V_per_m2": -4.63, "asymmetry": 0, "Vzz_axis": "along c", "contact_hyperfine_field_T": null}}}, "structure": {"cell": {"a": 4.017, "c": 7.048}, "sites": [["Ta", "2a", 0, 0, 0], ["Ni", "2c", 0, 0.5, 0.25], ["Ir", "2d", 0, 0.5, 0.75], ["Ga", "2b", 0, 0, 0.5]], "relaxed_in": "r²SCAN", "starting_structure": "a calculated one from the Alexandria database"}, "ground_state": {"method": "r²SCAN", "program": "dft", "energy_above_hull_meV_per_atom": 34, "magnetic_order": "ferromagnetic"}, "notes_on_the_results": {"notes": ["The parameters are for atoms at rest. Velocities are for the γ ray of 73 keV. The splitting has the sign of eQVzz, for the ground level's tabulated quadrupole moment Q of +751 mb (Stone, IAEA, INDC(NDS)-0833, 2021).", "At Ir the calculation gives a contact hyperfine field of +67.7 T, counted as positive along the crystal's net spin moment.", "By Löwdin's projections in the DFT code, Ir's d orbitals hold 7.98 electrons, and dxy + dx²−y² − (dxz + dyz)/2 − dz² is −0.01, with z along the axis of Vzz. These counts move charge from anions to cations, so they compare only between sites with like neighbours, and to about 0.03 electron. A positive imbalance makes Vzz more positive, but uneven p orbitals, which aren't counted, often outweigh it.", "The isomer shift is against Ir metal, from the density at the nucleus by a straight line that is fitted to the measured shifts of 7 sites. So few sites make the known error itself unsure, and five of them are complex ions, which we calculated in salts of our own choice."]}, "run_times": {"this_property": ["r²SCAN single point with electric field gradients (4 atoms, 18,000 k-points, spin-polarised): 86 s on 16 vCPUs (Intel Xeon).", "r²SCAN single point with electric field gradients on a coarser k-mesh as a check (4 atoms, 6,400 k-points, spin-polarised): 4.3 min on 4 vCPUs (Intel Xeon).", "r²SCAN single point (4 atoms, 3,888 k-points, spin-polarised): 1.9 min on 4 vCPUs (AMD EPYC).", "Together these used 48 vCPU-minutes."]}}